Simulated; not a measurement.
{"material": "AlN with Y on 8.33% of the cation sites, as a (0001) film at +1% biaxial strain", "series": ["AlN with 4 X on cation sites, in a cell of 48 formula units, as a film at +1% strain: the element X changes", "AlN with 4 Y on cation sites, in a cell of 48 formula units, as a film: the strain changes", "Wurtzites with 4 Y on cation sites, in a cell of 48 formula units, as a film at +1% strain: the host changes", "AlN with n Y on cation sites, in a cell of 48 formula units, as a film at +1% strain: the number n changes"], "method": "Plane-wave PAW DFT in our DFT code, with static nuclei, in a neutral periodic cell of 48 formula units, Al44Y4N48. Structures were searched with the learned potential PET-MAD, which also proposed the steps, and relaxed on r²SCAN+rVV10's forces at the k-point (¼, ¼, ¼). Values in r²SCAN, PBEsol and LDA are each relaxed again in that functional, on its own lattice, and HSE06's are single points on the r²SCAN+rVV10 structures. Energies, gaps and charges are taken on four k-points that include Γ, after a search for lower electronic states, which also tries spin in the main method, and in the others if the gap is narrow. A gap is between the last filled and the first empty level there, a defect's included. The smooth cutoff is centred at 570 eV, or 510 eV in HSE06. The film is a bulk cell with no surfaces, whose plane is held at this strain from the same composition's stress-free wurtzite phase (positive is tensile). Its height is free. The cations are in one fixed quasi-random arrangement. Coordinations are Hoppe's effective ones, with their weighted bond lengths. The layered structure is the wurtzite's own cell, relaxed with each column's mean buckling held at zero, so it needn't be a minimum. Two cells' levels are lined up by the mean electrostatic potential at their N atoms. There is no vibrational, surface or interface energy.", "known_errors": ["The checks against measurements give mean differences, for r²SCAN+rVV10 unless another method is named. Our marks were set beforehand. A value's is in brackets, and changes between compositions or stresses have to be within 50% of their size, with 80% going the right way.", "The lattice constant a, against AlScN and GaScN films: 0.8% off on 13 values (mark 1%); the changes are 31% off; 9 of 9 go the right way. This met our marks.", "The ratio c/a, against AlScN, AlBN, GaScN and ZnMgO films: 0.9% off on 20 values (mark 1.5%); the changes are 33% off; 12 of 12 go the right way. This met our marks.", "The HSE06 gap, against AlScN, AlBN, AlYN and ZnMgO films: 12% off on 13 values (mark 10%); the changes are 39% off; 7 of 8 go the right way. This missed our marks.", "The dopant's share past which rock salt is lower than wurtzite, against where it first appears in films: 33% off on 4 values (mark 25%). This missed our marks. It's 49% against 35 to 40% in AlScN, 37% against 58% in ZnMgO, and 19% against 30% in AlCrN.", "Other dopants weren't checked, nor the effects of vacancies or strain.", "VASP's r²SCAN+rVV10 differs by 1% on 7 energies (of 339 meV per formula unit on average).", "In undoped crystals, on 33 energies (of 350 meV per formula unit on average), the differences from the RPA are 3% for r²SCAN+rVV10, 5% for r²SCAN, 9% for PBEsol, 6% for LDA and 4% for HSE06.", "A doped cell's stress-free phases are searched twice, the second time harder. So a lower form may remain.", "Another quasi-random arrangement of the dopants changed 36 energies between phases by 5% on average, and 27 meV per formula unit at most."], "energy_over_the_wurtzite_phase_meV_per_formula_unit": {"layered hexagonal (held flat)": {"r²SCAN+rVV10": 336.8, "r²SCAN": 342.5, "PBEsol": 296.8, "LDA": 302.1, "HSE06": 331.4, "methods_agree_on_the_sign": "yes"}}, "lowest_of_these": {"r²SCAN+rVV10": "wurtzite", "r²SCAN": "wurtzite", "PBEsol": "wurtzite", "LDA": "wurtzite", "HSE06": "wurtzite"}, "changes": {"from": "AlN with Y on 8.33% of the cation sites, as a (0001) film at 0% biaxial strain", "the layered hexagonal (held flat) phase's energy over the wurtzite phase's, in meV per formula unit": {"r²SCAN+rVV10": -71.2, "r²SCAN": -69.6, "PBEsol": -69.7, "LDA": -72.8, "HSE06": -70.1, "methods_agree_on_the_sign": "yes"}, "the wurtzite phase's gap, in eV": {"r²SCAN+rVV10": -0.07, "r²SCAN": -0.07, "PBEsol": -0.07, "LDA": -0.05, "HSE06": -0.08, "methods_agree_on_the_sign": "yes"}, "the wurtzite phase's last filled and first empty levels, in eV": {"HSE06": [0.0, -0.07]}}, "phases": {"wurtzite": {"search": "PET-MAD relaxed 17 starts, of which 17 kept this phase, and r²SCAN+rVV10 refined 1.", "r²SCAN+rVV10": {"a_A": 3.198, "c_A": 4.984, "c_over_a": 1.559, "mean_u": 0.3879, "least_and_most_buckling_of_a_column_A": [0.38, 0.62], "volume_per_cation_site_A3": 22.07, "by_element": {"Al": {"coordination": 4.0, "bond_A": 1.908, "bader_charge_e": 2.49}, "Y": {"coordination": 4.1, "bond_A": 2.204, "bader_charge_e": 1.98}, "N": {"coordination": 3.8, "bond_A": 1.915, "bader_charge_e": -2.45}}, "mean_stress_in_the_plane_GPa": 4.0}, "r²SCAN": {"a_A": 3.202, "c_A": 4.993}, "PBEsol": {"a_A": 3.206, "c_A": 4.986}, "LDA": {"a_A": 3.181, "c_A": 4.945}, "gap_eV": {"r²SCAN+rVV10": 4.11, "r²SCAN": 4.13, "PBEsol": 3.43, "LDA": 3.67, "HSE06": 4.88}}, "layered hexagonal (held flat)": {"r²SCAN+rVV10": {"a_A": 3.198, "c_A": 4.46, "c_over_a": 1.395, "mean_u": 0.5, "least_and_most_buckling_of_a_column_A": [0.0, 0.0], "volume_per_cation_site_A3": 19.75, "by_element": {"Al": {"coordination": 3.6, "bond_A": 1.855, "bader_charge_e": 2.52}, "Y": {"coordination": 4.5, "bond_A": 2.157, "bader_charge_e": 1.94}, "N": {"coordination": 3.5, "bond_A": 1.862, "bader_charge_e": -2.47}}, "mean_stress_in_the_plane_GPa": -23.6}, "r²SCAN": {"a_A": 3.202, "c_A": 4.477}, "PBEsol": {"a_A": 3.206, "c_A": 4.45}, "LDA": {"a_A": 3.181, "c_A": 4.402}, "gap_eV": {"r²SCAN+rVV10": 3.1, "r²SCAN": 3.15, "PBEsol": 2.6, "LDA": 2.56, "HSE06": 3.82}, "last_filled_and_first_empty_levels'_shifts_from_the_wurtzite_phase_eV": {"HSE06": [1.25, 0.18]}}}, "r²SCAN+rVV10_structure_of_the_wurtzite_phase": {"cell_A": [[9.594, 0.0, 0.0], [0.0, 11.078, 0.0], [0.0, 0.0, 9.968]], "fractional_positions": {"Al": "0.9987 0.0027 0.0003; 0.1647 0.2505 0.9989; 0.0014 0.1666 0.2511; 0.1554 0.4141 0.2460; 0.9930 0.9992 0.5013; 0.1592 0.2524 0.5005; 0.9996 0.1672 0.7497; 0.1614 0.4191 0.7552; 0.9980 0.5010 0.0001; 0.1639 0.7495 0.0007; 0.0034 0.6678 0.2508; 0.1572 0.9155 0.2450; 0.9924 0.4976 0.5018; 0.1578 0.7547 0.5012; 0.0009 0.6656 0.7501; 0.1622 0.9164 0.7577; 0.3320 0.0004 0.0033; 0.5008 0.2463 0.0066; 0.3293 0.1735 0.2466; 0.5088 0.4062 0.2494; 0.5073 0.2433 0.4949; 0.3309 0.1598 0.7552; 0.3312 0.5018 0.0105; 0.4946 0.7535 0.9939; 0.3280 0.6815 0.2479; 0.5030 0.9203 0.2446; 0.5070 0.7543 0.5079; 0.3261 0.6716 0.7535; 0.5008 0.9176 0.7565; 0.6692 0.0005 0.9995; 0.8345 0.2487 0.0003; 0.6710 0.1627 0.2498; 0.8368 0.4095 0.2514; 0.6754 0.9964 0.5002; 0.8335 0.2481 0.4999; 0.6688 0.1583 0.7492; 0.8396 0.4155 0.7521; 0.6698 0.4940 0.0021; 0.8410 0.7543 0.9969; 0.8398 0.9212 0.2502; 0.6800 0.4991 0.5051; 0.8357 0.7506 0.5067; 0.6730 0.6701 0.7531; 0.8363 0.9175 0.7514", "Y": "0.3326 0.9989 0.4884; 0.4991 0.4114 0.7448; 0.3285 0.5039 0.4761; 0.6664 0.6693 0.2415", "N": "0.9998 0.0058 0.1897; 0.1632 0.2511 0.1882; 0.9983 0.1632 0.4441; 0.1366 0.4069 0.4327; 0.0002 0.0017 0.6941; 0.1676 0.2510 0.6952; 0.0000 0.1674 0.9406; 0.1658 0.4177 0.9487; 0.9953 0.5023 0.1903; 0.1626 0.7504 0.1896; 0.9979 0.6627 0.4446; 0.1384 0.9095 0.4328; 0.9996 0.4993 0.6941; 0.1621 0.7545 0.6940; 0.0011 0.6654 0.9403; 0.1642 0.9167 0.9495; 0.3297 0.0035 0.2025; 0.5022 0.2423 0.1954; 0.3301 0.1929 0.4338; 0.5276 0.4064 0.4463; 0.3293 0.9944 0.7122; 0.4992 0.2200 0.6834; 0.3327 0.1675 0.9474; 0.4965 0.4151 0.9663; 0.3331 0.5024 0.2108; 0.4783 0.7643 0.1790; 0.3335 0.7004 0.4376; 0.5277 0.9080 0.4330; 0.3109 0.5122 0.6980; 0.4996 0.7506 0.7015; 0.3299 0.6667 0.9451; 0.5011 0.9205 0.9459; 0.6711 0.9993 0.1894; 0.8365 0.2458 0.1925; 0.6724 0.1602 0.4407; 0.8346 0.4128 0.4426; 0.6697 0.9942 0.6933; 0.8319 0.2489 0.6926; 0.6671 0.1669 0.9421; 0.8355 0.4138 0.9424; 0.6720 0.4777 0.1887; 0.8574 0.7633 0.1849; 0.6693 0.6650 0.4640; 0.8349 0.9139 0.4429; 0.6896 0.5093 0.6945; 0.8381 0.7533 0.6982; 0.6682 0.6668 0.9524; 0.8347 0.9194 0.9410"}}, "run_times": ["one phase's search with PET-MAD, and its r²SCAN+rVV10 relaxations in our DFT code (96 atoms): 152 s on 4 vCPUs (AMD EPYC).", "one phase's search with PET-MAD, and its r²SCAN+rVV10 relaxations in our DFT code (96 atoms): 111 s on 8 vCPUs (AMD EPYC).", "one phase's r²SCAN+rVV10 relaxations in our DFT code as a clamped film, with starts and steps from PET-MAD (96 atoms): 79 s on 8 vCPUs (AMD EPYC).", "one route's r²SCAN+rVV10 relaxations and elastic bands in our DFT code, with starts and steps from PET-MAD (96 atoms): 481 s on 8 vCPUs (AMD EPYC 9755).", "r²SCAN+rVV10 single points in our DFT code, with a search for lower electronic states and Bader charges (96 atoms): 383 s on 8 vCPUs (AMD EPYC 9755).", "the phases, bands and saddle relaxed again in r²SCAN, in our DFT code, with steps from PET-MAD (96 atoms): 346 s on 8 vCPUs (AMD EPYC 9755).", "r²SCAN single points in our DFT code, with a search for lower electronic states (96 atoms): 156 s on 8 vCPUs (AMD EPYC 9755).", "the phases, bands and saddle relaxed again in PBEsol, in our DFT code, with steps from PET-MAD (96 atoms): 267 s on 8 vCPUs (AMD EPYC 9755).", "PBEsol single points in our DFT code, with a search for lower electronic states (96 atoms): 35 s on 8 vCPUs (AMD EPYC 9755).", "the phases, bands and saddle relaxed again in LDA, in our DFT code, with steps from PET-MAD (96 atoms): 327 s on 8 vCPUs (AMD EPYC 9755).", "LDA single points in our DFT code, with a search for lower electronic states (96 atoms): 31 s on 8 vCPUs (AMD EPYC 9755).", "HSE06 single points in our DFT code, with a search for lower electronic states (96 atoms): 21 s on one H100."]}